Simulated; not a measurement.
{"formula": "Ba3Hf2O7", "space_group": "I4/mmm", "property": "Seebeck coefficient against doping and temperature", "of": {"carriers": "holes"}, "method": {"name": "Boltzmann equation at a constant relaxation time, on HSE06's bands with spin–orbit coupling, as our own script fitted them to its levels and r²SCAN's", "program": "The DFT code and BoltzTraP2 26.3.1", "known_error": "In our only tests with gaps over 1 eV in r²SCAN, on three oxides and TiCoSb, whose gaps reach 2.2 eV, it fell short of all 14 measured coefficients, typically by a third. Our checks add no k-points between the lines that a note describes, so a value can occasionally be off by several times what they show, above all where many bands cross near an edge, as in a supercell."}, "notes": ["Each mass is that of one parabolic band with as many holes and the same conductivity or Seebeck coefficient.", "The values without an axis are for grains of all orientations side by side.", "While one sign of carrier conducts, the coefficient depends on how the relaxation time changes with energy, and not on its length. The second set of values has scattering in proportion to the density of states, which in doped crystals missed measurements by more, nearly always falling short, and sometimes had the wrong sign.", "Doping only moves the Fermi level in the static crystal's bands, which is crude at 10²¹ per cm³. Phonon drag and polarons are left out, and whether the crystal can be so doped or so heated isn't calculated.", "The remaining notes are on the crystal's structure and ground state.", "The gap in r²SCAN is typically 20 to 30% too narrow, by our tests."], "caution": "Some of these results are doubtful; see the notes after them.", "structure": {"cell": {"a": 4.174, "c": 21.815}, "sites": [["Ba", "2a", 0, 0, 0], ["Ba", "4e", 0, 0, 0.1861], ["Hf", "4e", 0, 0, 0.4032], ["O", "2b", 0, 0, 0.5], ["O", "4e", 0, 0, 0.3078], ["O", "8g", 0, 0.5, 0.0958]], "relaxed_in": "r²SCAN", "starting_structure": "a calculated one from the Materials Project"}, "values": {"net_doping_per_cm3": [1e+18, 1e+19, 1e+20, 1e+21], "seebeck_coefficient_microvolt_per_K": {"300 K": [748, 550, 353, 170], "600 K": [827, 628, 430, 235], "900 K": [866, 668, 469, 272]}, "seebeck_coefficient_with_scattering_by_density_of_states_microvolt_per_K": {"300 K": [687, 489, 293, 120], "600 K": [797, 599, 402, 213], "900 K": [844, 645, 447, 252]}, "seebeck_coefficient_by_axis_microvolt_per_K": {"a": {"300 K": [768, 569, 373, 191], "600 K": [848, 649, 451, 255], "900 K": [890, 691, 493, 296]}, "c": {"300 K": [734, 536, 339, 152], "600 K": [808, 609, 411, 215], "900 K": [839, 640, 442, 244]}}, "conductivity_over_relaxation_time_1e18_per_ohm_m_s": {"300 K": [0.011, 0.11, 1.1, 9.1], "600 K": [0.0074, 0.074, 0.73, 6.9], "900 K": [0.0061, 0.061, 0.61, 5.9]}, "conductivity_over_relaxation_time_by_axis_1e18_per_ohm_m_s": {"a": {"300 K": [0.0067, 0.067, 0.66, 6.0], "600 K": [0.0054, 0.054, 0.54, 5.2], "900 K": [0.0049, 0.049, 0.49, 4.8]}, "c": {"300 K": [0.019, 0.19, 1.9, 15], "600 K": [0.011, 0.11, 1.1, 10], "900 K": [0.0085, 0.085, 0.84, 7.9]}}, "fermi_level_below_the_valence_band_top_eV": {"300 K": [-0.17, -0.11, -0.05, 0.02], "600 K": [-0.39, -0.27, -0.15, -0.03], "900 K": [-0.63, -0.45, -0.27, -0.09]}, "conductivity_mass_in_electron_masses": {"300 K": [2.6, 2.6, 2.7, 3.1], "600 K": [3.8, 3.8, 3.8, 4.1], "900 K": [4.6, 4.6, 4.6, 4.8]}, "seebeck_mass_in_electron_masses": {"300 K": [7.2, 7.2, 7.2, 7.3], "600 K": [6.6, 6.6, 6.6, 6.5], "900 K": [6.0, 6.0, 6.0, 5.8]}, "highest_power_factor_over_relaxation_time_1e10_W_per_m_K2_s": {"300 K": 26, "600 K": 38, "900 K": 43}, "doping_at_that_power_factor_per_cm3": {"300 K": 1e+21, "600 K": 1e+21, "900 K": 1e+21}, "seebeck_coefficient_at_that_power_factor_microvolt_per_K": {"300 K": 170, "600 K": 235, "900 K": 272}, "gap_of_these_bands_eV": 5.17}, "ground_state": {"method": "r²SCAN", "program": "dft", "energy_above_hull_meV_per_atom": 0, "magnetic_order": "none"}, "notes_on_the_results": {"notes": ["The bands are r²SCAN's, corrected by a fit to HSE06's own levels at 36 k-points. Near the edges the fit misses a point that is left out of it by about 4 meV, on average.", "The bands have a gap of 5.17 eV, against a gap of 4.16 eV in r²SCAN with spin–orbit coupling.", "Within 0.3 eV of their top, the valence bands have maxima at a point near k = (0.17, 0, 0) (4 valleys), at the zone-boundary point k = (0.5, 0.5, 0) (2 valleys), at the zone-boundary point k = (0.5, 0, 0.5) (4 valleys, 0.05 eV lower), at the zone-boundary point k = (0, 0, 1) (one valley, 0.05 eV lower) and further off at other points. Here k is in the reciprocal axes of the conventional cell. Valleys with a barrier of under 15 meV between them count as one. Where two bands cross, the interpolation can make the crossing look like a valley.", "The sums count the calculated bands' states within 1.2 eV of the band edges, with BoltzTraP2's limit on the Fermi function's argument (fd._FD_XMAX) set to 60. For the second set, our script finds the mean squared velocity at each energy in bins of 0.005 meV, on up to eight randomly shifted k-meshes.", "BoltzTraP2 interpolated the bands from 400 k-points that symmetry leaves distinct, and misses further points near the edges by about 1 meV. The crystal's lattice planes lie up to 10.9 Å apart, so each k-point near a band edge was put on a line of 12 across the zone, at right angles to those planes. As a check, the sums were repeated with lines of half as many, and with a Fourier series that is smoother from one line to the next, each time with other random shifts. That changes the given tables of Seebeck coefficients and conductivities by 2% or less, with a coefficient's size taken as at least 86 μV/K and at most 500.", "The highest power factor is sought among the dopings of 10¹⁷ to 10²¹ per cm³ that give the coefficient the carriers' own sign, and leave the Fermi level within 0.5 eV of the gap. At 300, 600 and 900 K it is still rising at one of those limits."]}, "run_times": {"this_property": ["r²SCAN+SOC single point with band energies, 9 runs (12 atoms, 64 k-points): from 9 s (bands at 6 k-points) to 27 s (bands at 57 k-points) on 16 vCPUs, summing to 2.9 min.", "Gaussian-process model of a hybrid's correction to the bands, 3 runs: 2 s each on 4 vCPUs (AMD EPYC), summing to 6 s.", "HSE06+SOC single point with band energies, 2 runs (12 atoms, 25 k-points, light settings): 72 s (bands at 12 k-points) and 1.8 min (bands at 18 k-points) on 16 vCPUs (AMD EPYC).", "BoltzTraP2, band interpolation and Boltzmann transport, 3 runs (12 atoms, 16 bands): from 20 s to 29 s (both of those: 400 irreducible k-points) on 4 vCPUs (AMD EPYC), summing to 71 s.", "BoltzTraP2, band interpolation and search for valleys (12 atoms, 16 bands, 171 irreducible k-points): 3 s on 4 vCPUs (AMD EPYC).", "Together these used 99 vCPU-minutes."]}}